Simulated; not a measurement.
{"formula": "SrAl", "space_group": "Cmcm", "property": "orbital make-up of the electronic states", "method": {"name": "r²SCAN, with Löwdin's projections of the states", "program": "our DFT code", "known_error": "In our tests on 61 crystals, our DFT code and VASP agreed within 0.05 eV on a centre and 1 point on a share nine times in ten, but another choice of orbitals often changes a share by 10 to 60% of itself, and typically moves a centre by 0.1 eV, or by 0.3 for an early metal's d and 0.7 for a metal's p."}, "notes": ["Our DFT code projects the states on free atoms' orbitals, made orthogonal by Löwdin's method, and our own script averages over energy, so counts and shares are approximate.", "A shell's centre is the mean energy of the middle 80% of its filled states, over all its element's atoms, and its marks are the means around their 10% and 90% points. Its count includes its share of the bonds, so a formally empty shell has one too.", "Energies are from the Fermi level, and states are counted down to −17 eV. A shell may have gaps between its marks, so its centre is a mean and needn't be a level. Weight in a distant band can pull a mark far out, and the centre too.", "Densities of states are of both spins, and are converged to about 5%, except beside narrow peaks and in dips. Those at the Fermi level are averaged over about 0.1 eV, so beside a steep edge they take in its tail.", "The rest of the states lies in shells that aren't named, such as most elements' outer s, or in no orbital, as between the atoms. Most metals' empty p shells aren't projected on, so their neighbours' counts and shares take in part of that weight.", "The empty d shell of Sr is projected on for the shares, and not for the counts.", "The d shell of Sr is wide enough to take in part of the neighbours' states, so its weight at the Fermi level can be too high."], "structure": {"cell": {"a": 4.937, "b": 12.071, "c": 4.553}, "sites": [["Sr", "4c", 0, 0.142, 0.25], ["Al", "4c", 0, 0.4436, 0.25]], "relaxed_in": "r²SCAN", "starting_structure": "a calculated one from the Alexandria database"}, "values": {"filled_shells": {"Al 3p": {"electrons_per_atom": 2.9, "centre_eV": -1.35, "lower_mark_eV": -4.1, "upper_mark_eV": -0.2}}, "states_at_the_fermi_level_per_eV_per_atom": 0.77, "mean_states_per_eV_per_atom_in_ranges_from_the_fermi_level": {"−1.5 to 0 eV": 0.75, "−0.3 to 0 eV": 1.01, "0 to 0.3 eV": 0.65, "0 to 1.5 eV": 0.62}, "shares_at_the_fermi_level_percent": {"Al 3p": 55, "Sr 4d": 36, "the rest": 9}, "states_at_the_fermi_level_per_eV_per_atom_of_its_element": {"Sr 4d": 0.56, "Al 3p": 0.85}}, "ground_state": {"method": "r²SCAN", "program": "our DFT code", "energy_above_hull_meV_per_atom": 43, "magnetic_order": "none"}, "notes_on_the_results": {"notes": ["Within 1.5 eV of the Fermi level the density of states, per eV and atom and averaged over about 0.1 eV, is highest (1.06) at −0.15 eV. It stays above half of that from −0.78 to +0.47 eV. Within 1.5 eV of the Fermi level it is lowest (0.44) at the lower end of that range.", "The remaining notes are on the crystal's structure and ground state.", "Another structure of this formula, one built by analogy with a form of EuAl, in space group Pmmn, lies 28 meV per atom below the crystal."]}, "run_times": {"this_property": ["Our DFT code, r²SCAN single point with density of states, 2 runs (4 atoms, 8×8×8 k-mesh, 15×15×15 k-mesh for the density of states): 14 to 23 s each on 16 vCPUs (Intel Xeon).", "Of these, the runs added for the analysis of the shells (methods run: r²SCAN) used 3.7 vCPU-minutes.", "Of these, the runs added for the analysis of the Fermi level (methods run: r²SCAN) used 6.1 vCPU-minutes.", "A calculation may also rest on runs that weren't added for it."]}}